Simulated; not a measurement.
{"formula": "Cr4Mn2Ga3C3", "space_group": "C2/c", "property": "relaxed structure and formation energy", "method": {"name": "r²SCAN", "program": "dft", "known_error": "On magnetic metals in our tests, it missed measured formation enthalpies by 0.08 eV per atom and volumes by 2% on average. Its competing phases and elements may have used any of our builds. Put on one zero, their energies agreed within 0.13 meV per atom in nine of ten, but about one magnetic run in fifty ended in another state."}, "notes": ["A learned potential took the relaxation's first steps, and DFT finished it. No distortion of lower symmetry was looked for, except any that an order of spins or orbitals brings, so the crystal may be unstable against one.", "The hull is built from a list of measured and predicted phases of these elements, in the same method. Most of those were relaxed by a learned potential and then loosely by DFT, which in a few left the potential's cell as it was.", "In our tests the cohesive energies of 22 transition metals missed by 0.4 eV per atom on average, and a compound carries its elements' errors in proportion.", "The states at the Fermi level are averaged over about 0.1 eV.", "A label such as Cr1 counts that element's sites, in the structure's order.", "Our list of phases has no other structure of this formula, so none was compared.", "r²SCAN puts the magnetic metals Cr, Fe and Co too low in energy beside many of their compounds, so one that has been made can seem unstable, most of all where that element is among its competing phases. In our tests, the formation energies of CoSb, Co₂P, Zr₂Co, HfCo₂, FeGe, FeSi and Cr₃Si lay about 0.1 to 0.2 eV per atom above measured ones, but those of Pt's alloys with Cr or Fe (CrPt₃, FePt, FePt₃ and Fe₃Pt) lay about as far below.", "r²SCAN can give a metal moments that are too large, or that the real one lacks, and can choose the wrong order."], "structure": {"cell": {"a": 8.676, "b": 5.04, "c": 12.977, "beta": 102.98}, "sites": [["Cr", "8f", 0.1111, 0.0871, 0.0843], ["Cr", "8f", 0.224, 0.0817, 0.4158], ["Mn", "8f", 0.051, 0.4179, 0.9065], ["Ga", "4e", 0, 0.9284, 0.25], ["Ga", "8f", 0.1725, 0.4117, 0.2503], ["C", "4c", 0.25, 0.25, 0], ["C", "8f", 0.0831, 0.2506, 0.5]], "relaxed_in": "r²SCAN", "before_relaxation": {"source": "a calculated one from the Open Quantum Materials Database", "space_group": "C2/c", "cell": {"a": 8.665, "b": 4.982, "c": 12.841, "beta": 103.15}, "sites": [["Cr", "8f", 0.111, 0.0852, 0.0832], ["Cr", "8f", 0.223, 0.0832, 0.4168], ["Mn", "8f", 0.0532, 0.4167, 0.9105], ["Ga", "4e", 0, 0.9216, 0.25], ["Ga", "8f", 0.1684, 0.4154, 0.2499], ["C", "4c", 0.25, 0.25, 0], ["C", "8f", 0.0828, 0.2514, 0.5]]}}, "values": {"formation_energy_eV_per_atom": -0.13, "energy_above_hull_meV_per_atom": 0, "cohesive_energy_eV_per_atom": 4.44, "band_gap_eV": 0.0, "states_at_fermi_level_per_eV_per_atom": 0.31, "unenhanced_sommerfeld_coefficient_mJ_per_K2_per_mol_of_atoms": 0.73, "density_g_per_cm3": 6.76, "volume_Å3_per_atom": 11.52, "magnetic_order": "antiferromagnetic", "kind_of_order_is_decided_in_this_method": true, "net_moment_μB_per_formula_unit": 0.0, "dimensions_of_bonding": 3, "is_polar": false, "nearest_neighbours_Å": {"Cr–C": 1.97, "Mn–C": 2.04, "Mn–Ga": 2.62}, "neighbours": {"Cr1 and Cr2": "3 C at 1.97 to 2.01 Å, 3 Ga at 2.66 to 2.67 Å, 5 Cr at 2.72 to 2.92 Å and 4 Mn at 2.79 to 2.92 Å", "Mn": "3 C (1 at 2.04, 1 at 2.05 and 1 at 2.06 Å), 3 Ga (1 at 2.62, 1 at 2.63 and 1 at 2.64 Å), 8 Cr at 2.79 to 2.92 Å and 1 Mn at 2.89 Å", "Ga1 and Ga2": "2 Mn at 2.62 to 2.64 Å, 4 Cr at 2.66 to 2.67 Å and 6 Ga at 2.84 to 3.00 Å [anticuboctahedron]", "C1 and C2": "4 Cr at 1.97 to 2.01 Å and 2 Mn at 2.04 to 2.06 Å [CCr₄Mn₂ octahedron, angles 86 to 94°]"}, "lowest_mixture_of_other_formulas": [{"formula": "Cr2GaC", "space_group": "P6_3/mmc", "share_of_atoms": 0.667, "formation_energy_eV_per_atom": -0.105, "structure_is_from": "the Materials Project"}, {"formula": "Mn2GaC", "space_group": "P6_3/mmc", "share_of_atoms": 0.333, "formation_energy_eV_per_atom": -0.173, "structure_is_by_analogy": true}], "energy_above_that_mixture_meV_per_atom": -3}, "notes_on_the_results": {"notes": ["Through its 3 C, each Cr shares edges with 2 Cr and 1 Mn, and corners with 5 Cr (Cr–C–Cr 93 to 180°) and 4 Mn. Through its 3 C, Mn shares edges with 2 Cr and 1 Mn, and corners with 8 Cr and 1 Mn (Mn–C–Mn 180°). That count leaves out Ga.", "The formation energy is relative to antiferromagnetic bcc Cr, antiferromagnetic δ-Mn (lower in r²SCAN than its usual form), α-Ga and graphite."]}, "run_times": {"relaxation_and_ground_state": ["The learned potential PET-OMat, first guess at the structure, which DFT may not use (24 atoms): 16 s on 4 vCPUs (AMD EPYC).", "r²SCAN single point (24 atoms, 36 k-points, spin-polarised): 45 s on 4 vCPUs (Intel Xeon).", "r²SCAN single point, 43 runs: from 20 s (24 atoms, 160 k-points, spin-polarised, light settings) to 4.6 min (48 atoms, 80 k-points, spin-polarised, light settings) on 16 vCPUs, summing to 42 min.", "r²SCAN relaxation, 5 runs (spin-polarised): from 59 s (24 atoms, 192 k-points, 6 steps) to 2.4 min (24 atoms, 144 k-points, 7 steps) on 16 vCPUs (Intel Xeon), summing to 7.4 min.", "r²SCAN single point with band energies (24 atoms, 363 k-points, bands at 233 k-points, spin-polarised): 4.6 min on 16 vCPUs (Intel Xeon).", "Together these used 14 vCPU-hours."]}}